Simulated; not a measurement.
{"formula": "LaGaSi", "space_group": "P3m1", "property": "electric field gradients and quadrupole couplings", "method": {"name": "r²SCAN", "program": "dft", "known_error": "In our tests on 74 crystals, 83 quadrupole couplings of various elements lay typically 10% from the measured ones, and within 25% four times in five, though small ones can be far off."}, "notes": ["The gradients are for atoms at rest. Vzz is the tensor's principal value of largest size. A coupling is the size of eQVzz/h, for the isotope's tabulated quadrupole moment Q (Stone, IAEA, INDC(NDS)-0833, 2021)."], "caution": "Some of these results are doubtful; see the notes after them.", "structure": {"cell": {"a": 4.162, "c": 4.53}, "sites": [["La", "1a", 0, 0, 0], ["Ga", "1b", "1/3", "2/3", 0.4551], ["Si", "1c", "2/3", "1/3", 0.5363]], "relaxed_in": "r²SCAN", "starting_structure": "a calculated one from the Alexandria database"}, "values": {"sites": {"La": {"Vzz_1e21_V_per_m2": 5.16, "asymmetry": 0.0, "isotope": "139La", "quadrupole_coupling_size_MHz": 25.7, "highest_NQR_line_MHz": 5.51}, "Ga": {"Vzz_1e21_V_per_m2": -2.01, "asymmetry": 0.0, "Vzz_axis": "along c", "isotope": "69Ga", "quadrupole_coupling_size_MHz": 8.3, "highest_NQR_line_MHz": 4.15}, "Si": {"Vzz_1e21_V_per_m2": -1.98, "asymmetry": 0.0}}}, "ground_state": {"method": "r²SCAN", "program": "dft", "energy_above_hull_meV_per_atom": 10, "magnetic_order": "none"}, "notes_on_the_results": {"notes": ["By Löwdin's projections, Ga's p orbital along the axis of Vzz holds 0.88 electrons, and the two across it 0.73 each on average. These counts move charge from anions to cations, so they compare only between sites with like neighbours, and to about 0.03 electron. In our tests an imbalance of under 0.2 electron followed the gradient poorly.", "At La and Si, a coarser mesh of k-points may change the gradient by up to a quarter, or by 0.04 × 10²¹ V/m² where it is small.", "The remaining notes are on the crystal's structure and ground state.", "The crystal lies 10 meV per atom above another structure of this formula, one from the Materials Project in space group I4_1md."]}, "run_times": {"this_property": ["r²SCAN single point with electric field gradients (3 atoms, 18,225 k-points): 19 s on 16 vCPUs (AMD EPYC).", "r²SCAN single point with electric field gradients (3 atoms, 6,174 k-points): 30 s on 4 vCPUs (AMD EPYC).", "r²SCAN single point (3 atoms, 3,645 k-points): 20 s on 4 vCPUs (AMD EPYC).", "Together these used 8.4 vCPU-minutes."]}}